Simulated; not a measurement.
{"formula": "C8H13CdCl2N5O4", "space_group": "P-1", "property": "point defect", "of": {"defect": "F on O's site", "site": ["O", "2i", 0.2163, 0.9242, 0.4087]}, "method": {"name": "DD-RSH-CAM supercell at one k-point, with the atoms held where r²SCAN+rVV10 left them after a search in PBEsol, and corrected for its size", "program": "VASP 6.6.1, with our DFT code for the band gap and the permittivities, and pydefect 0.10.1 for the correction", "known_error": "Seventeen donors' levels were 0.19 eV from measured ones on average, but the six deeper than 0.1 eV were 0.4 off and the worst 1.7."}, "notes": ["Charges from +1 to −1 were calculated, in a supercell of 132 atoms whose images lie 9.6 Å apart. There, at one mean-value k-point, away from Γ, VASP relaxed 14 defect structures with PBEsol, and then, with r²SCAN+rVV10, the best at each charge that the defect held. A relaxation stops, often at its first step in the second functional, once it is predicted to gain under 4 meV more in the first or 8 meV in the second, and that gain is counted. One that runs out of steps may have up to 50 meV left. The size correction (after Kumagai and Oba) uses a static permittivity of 3.9 to 5.0 by axis. Of three sites it is on the one that is lowest at a charge of +1, by 1.00 and 1.73 eV in PBEsol. Its other charges were started only there, and on another site its levels may differ. Of the four sites that O has, only three were calculated.", "Only the nearest neighbours are listed, so longer bonds may be left out.", "In our tests on nine oxides of Zn, Cd or main-group metals, DD-RSH-CAM's gap was always wider than the measured one, by 0.7 eV on average. So this gap may be too wide, and levels may lie nearer one edge or both than is given.", "The remaining notes are on the crystal's structure and ground state.", "The gap in r²SCAN+rVV10 is typically 20 to 30% too narrow, by our tests."], "caution": "Some of these results are doubtful; see the notes after them.", "values": {"host_band_gap_eV": 6.29, "stable_charges": null, "transition_levels": [{"charges": "+1/-1", "above_valence_band_eV": null, "below_conduction_band_eV": null}]}, "structure": {"cell": {"a": 7.259, "b": 7.752, "c": 12.328, "alpha": 85.18, "beta": 75.62, "gamma": 79.28}, "sites": [["Cd", "2i", 0.2238, 0.4909, 0.0576], ["C", "2i", 0.0335, 0.2093, 0.7803], ["C", "2i", 0.0781, 0.6003, 0.6139], ["C", "2i", 0.0795, 0.4342, 0.6707], ["C", "2i", 0.2013, 0.2907, 0.6156], ["C", "2i", 0.2748, 0.9697, 0.6735], ["C", "2i", 0.3164, 0.4438, 0.4617], ["C", "2i", 0.3818, 0.0933, 0.1494], ["C", "2i", 0.4223, 0.9597, 0.8266], ["O", "2i", 0.0215, 0.2554, 0.3536], ["O", "2i", 0.2163, 0.9242, 0.4087], ["O", "2i", 0.3087, 0.2703, 0.1816], ["O", "2i", 0.4489, 0.95, 0.7072], ["N", "2i", 0.024, 0.6204, 0.226], ["N", "2i", 0.1689, 0.1478, 0.687], ["N", "2i", 0.2031, 0.5934, 0.5087], ["N", "2i", 0.3218, 0.2873, 0.5143], ["N", "2i", 0.4287, 0.4596, 0.3578], ["H", "2i", 0.0154, 0.877, 0.1491], ["H", "2i", 0.1214, 0.0306, 0.4074], ["H", "2i", 0.1812, 0.8823, 0.7234], ["H", "2i", 0.2077, 0.7138, 0.4654], ["H", "2i", 0.1946, 0.2693, 0.2458], ["H", "2i", 0.2836, 0.0068, 0.1957], ["H", "2i", 0.3109, 0.9409, 0.585], ["H", "2i", 0.3397, 0.9633, 0.3774], ["H", "2i", 0.3271, 0.8681, 0.8693], ["H", "2i", 0.3589, 0.0932, 0.8532], ["H", "2i", 0.3927, 0.0845, 0.0601], ["H", "2i", 0.4029, 0.5684, 0.3087], ["H", "2i", 0.4716, 0.3467, 0.3156], ["Cl", "2i", 0.0318, 0.7177, 0.9451], ["Cl", "2i", 0.4901, 0.6517, 0.0994]], "relaxed_in": "r²SCAN+rVV10", "starting_structure": "a measured one from the Crystallography Open Database"}, "ground_state": {"method": "r²SCAN+rVV10", "program": "our DFT code", "energy_above_hull_meV_per_atom": 163, "magnetic_order": "none"}, "notes_on_the_results": {"notes": ["VASP then ran DD-RSH-CAM on two of the defect's structures and on the perfect cell, with the atoms held. Those are the states that were stable in r²SCAN or might become so, and the hybrid hasn't tested any other charge. The valence-band top is the perfect cell's highest level, moved by r²SCAN's step from its k-point to the true top, and the gap of 6.3 eV is DD-RSH-CAM's by our DFT code. DD-RSH-CAM's share of exact exchange falls from 100% at short range to 35% at long range, which is the inverse of the crystal's electronic permittivity, and is half way between at 0.4 Å.", "As the Fermi level rises through the gap, the defect's charge seems to go from +1 to −1. (+1/−1) isn't settled: at a charge of 0, its electron might trap itself in so polar a crystal, and no distortion that would trap it was calculated. Whatever that state's energy, the charges +1 and −1 cross 3.36 eV above the valence-band top and 2.93 eV below the conduction-band bottom, so the donor level is at least that deep. The charge of −1 may not be stable at all, since the state at a charge of 0 may lie lower.", "Counting from the valence-band top, the study from r²SCAN+rVV10's energies, in HSE06's gap of 4.5 eV, has (+1/−1) unsettled at 2.17 eV.", "At a charge of +1, it has 1 H at 1.07 Å, where O had 2 H at 0.97 Å (of which 1 H is now 1.61 Å away), and lies 0.3 Å off the site, and one H atom has moved 0.8 Å away from the defect's site. At a charge of −1, it has 1 H at 1.17 Å, where O had 2 H at 0.97 Å (of which 2 H are now 2.03 to 2.77 Å away), and lies 1.3 Å off the site, and one H atom has moved 1.5 Å off its site.", "At a charge of +1, DD-RSH-CAM leaves a force of 1.9 eV/Å, net of any in the perfect cell, on an atom, so that state might gain up to some tenths of an eV by relaxing."]}, "run_times": {"this_property": ["Our DFT code, r²SCAN DFPT permittivity and Born charges with their ground state (66 atoms, 18 k-points, further k-points of its own for the field's response): 44 s on 16 vCPUs (Intel Xeon).", "Our DFT code, RPA@r²SCAN dielectric matrix at one q-point with its ground state (66 atoms, 2 k-points, 2,752 empty bands, 100 eV screening cutoff): 4.8 min on 16 vCPUs (Intel Xeon).", "Our DFT code, DD-RSH-CAM single point (66 atoms, 12 k-points): 3.5 min on 32 vCPUs (Intel Xeon).", "Our DFT code, r²SCAN single point, 2 runs (66 atoms): 11 s (18 k-points) and 28 s (75 k-points) on 16 vCPUs (AMD EPYC).", "Our DFT code, r²SCAN single point with band energies, 3 runs (66 atoms): from 13 s (18 k-points, bands at 15 k-points) to 38 s (18 k-points, bands at 94 k-points) on 16 vCPUs, summing to 84 s.", "Our DFT code, HSE06 single point (66 atoms, 12 k-points): 2.3 min on 32 vCPUs (Intel Xeon).", "Our DFT code, r²SCAN DFPT Γ-point phonons, permittivity and Born charges with their ground state (66 atoms, 18 k-points, further k-points of its own for the field's response): 6.0 min on 16 vCPUs (Intel Xeon).", "pydefect, finite-size charge corrections, 35 runs: 2 to 11 s each on 4 vCPUs, summing to 2.4 min.", "Its runs, timed or not, include those on the perfect crystal, and the semilocal search for the defect's structures."]}}